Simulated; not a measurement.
{"formula": "MgCdSi2P4", "space_group": "I-4", "property": "point defect", "of": {"defect": "interstitial H"}, "method": {"name": "r²SCAN supercell at one k-point, searched from several starting structures in PBEsol, corrected for its size, and set against HSE06's band edges", "program": "VASP 6.6.1, with our DFT code for the band edges and the permittivity, and pydefect 0.10.1 for the correction", "known_error": "Hydrogen's levels were 0.07 eV from measured ones on average in eight semiconductors; formation energies were 0.5 eV off for Schottky and Frenkel pairs, nearly all in halides, and a like calculation of neutral oxygen vacancies was 0.8 eV off."}, "notes": ["Charges from +1 to −1 were calculated, in a supercell of 48 atoms whose images lie 10.4 Å apart. There, at one mean-value k-point, away from Γ, VASP relaxed ten defect structures with PBEsol, and then, with r²SCAN, the best at each charge that the defect held. A relaxation stops, often at its first step in the second functional, once it is predicted to gain under 4 meV more in the first or 8 meV in the second, and that gain is counted. One that runs out of steps may have up to 50 meV left. The size correction (after Kumagai and Oba) uses a static permittivity of 10.9 to 11.1 by axis.", "H₂ is taken as no richer than at 1000 K and 1 bar, and all else is at 0 K.", "Only its likeliest places were calculated, so a lower one may have been missed. Only the nearest neighbours are listed, so longer bonds may be left out.", "The remaining notes are on the crystal's structure and ground state.", "The gap in r²SCAN is typically 20 to 30% too narrow, by our tests."], "values": {"host_band_gap_eV": 2.11, "stable_charges": [1, -1], "transition_levels": [{"charges": "+1/-1", "above_valence_band_eV": 1.54, "below_conduction_band_eV": 0.57}], "formation_energy_with_fermi_level_at_valence_band_top_eV": {"+1": 0.32, "-1": 3.4}, "formation_energy_with_fermi_level_in_mid_gap_eV": 1.37, "growth_for_these_energies": {"favours_the_defect": "most", "chemical_potentials_from_elements_at_0_K_eV": {"H": -0.71}, "in_equilibrium_with": ["H₂ gas at 1000 K and 1 bar"]}}, "structure": {"cell": {"a": 5.702, "c": 10.355}, "sites": [["Mg", "2a", 0, 0, 0], ["Cd", "2c", 0, 0.5, 0.25], ["Si", "2b", 0, 0, 0.5], ["Si", "2d", 0, 0.5, 0.75], ["P", "8g", 0.2056, 0.253, 0.6231]], "relaxed_in": "r²SCAN", "starting_structure": "a calculated one from the Open Quantum Materials Database"}, "ground_state": {"method": "r²SCAN", "program": "our DFT code", "energy_above_hull_meV_per_atom": 0, "magnetic_order": "none"}, "notes_on_the_results": {"notes": ["Aligned by the mean electrostatic potential, HSE06's valence-band top lies 0.30 eV below r²SCAN's, and its conduction-band bottom 0.08 eV above r²SCAN's, whose gap is 1.73 eV with the supercell's settings. Unless it is said below, a deep level stays put while those edges move, so its depth changes by that edge's shift.", "The level (+1/−1) takes more than one electron at once (negative U), and there the charge 0 lies 0.53 eV higher by a hydrogen-like estimate.", "At a charge of +1, it has 1 P at 1.42 Å. At a charge of −1, it has 1 Si at 1.58 Å and 1 Mg at 2.13 Å."]}, "run_times": {"this_property": ["Our DFT code, r²SCAN single point (8 atoms, 4×4×4 k-mesh): 4 s on 4 vCPUs (AMD EPYC 9R05).", "Our DFT code, HSE06 single point with band energies (8 atoms, 4×4×4 k-mesh, bands at 2 k-points): 31 s on 16 vCPUs (AMD EPYC).", "Our DFT code, r²SCAN single point with band energies (8 atoms, 5×5×5 k-mesh, bands at 4 k-points): 8 s on 4 vCPUs (Intel Xeon 6975P-C).", "Our DFT code, r²SCAN DFPT Γ-point phonons, permittivity and Born charges with their ground state (8 atoms, 5×5×5 k-mesh, further k-points of its own for the field's response): 2.2 min on 4 vCPUs (Intel Xeon Platinum 8488C).", "pydefect, finite-size charge corrections, 10 runs: 2 to 3 s each on 4 vCPUs, summing to 22 s.", "Its runs, timed or not, include those on the perfect crystal, and any on an element, but not those behind its hull of competing phases."]}}